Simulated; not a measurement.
{"formula": "YAgSe2", "space_group": "P-3m1", "property": "band gap", "method": {"name": "HSE06, without phonons or spin–orbit coupling, but for the values that name the coupling", "program": "dft", "known_error": "In our tests on 80 compounds of Cu or Ag, HSE06 missed the measured gap by 0.35 eV on average, and was usually too narrow."}, "notes": ["The change that spin–orbit coupling makes to the gap is from HSE06 made self-consistent with it."], "caution": "The crystal's structure or ground state is in some doubt; see the notes after the results.", "structure": {"cell": {"a": 4.077, "c": 6.702}, "sites": [["Ag", "1a", 0, 0, 0], ["Y", "1b", 0, 0, 0.5], ["Se", "2d", "1/3", "2/3", 0.2544]], "relaxed_in": "r²SCAN", "starting_structure": "a calculated one from the Alexandria database"}, "values": {"band_gap_eV": 1.94, "gap_type": "indirect", "valence_top_at": "A", "conduction_bottom_at": "L", "least_direct_gap_eV": 2.41, "least_direct_gap_at": "L", "band_gap_with_spin_orbit_eV": 1.81, "least_direct_gap_with_spin_orbit_eV": 2.35}, "ground_state": {"method": "r²SCAN", "program": "dft", "energy_above_hull_meV_per_atom": 25, "band_gap_eV": 1.49, "magnetic_order": "none"}, "notes_on_the_results": {"notes": ["The remaining notes are on the crystal's structure and ground state.", "The crystal lies 25 meV per atom above another structure of this formula, one built by analogy with a form of YAgTe₂, in space group P-42_1m.", "Another structure of this formula, one from the Materials Project in space group P2_12_12_1, lies 15 meV per atom below the crystal."]}, "run_times": {"this_property": ["HSE06 single point with band energies (4 atoms, 196 k-points, bands at 4 k-points): 15 s on 16 vCPUs (AMD EPYC).", "r²SCAN+SOC single point with band energies (4 atoms, 75 k-points, with a search for the band edges over many further k-points): 4 s on 16 vCPUs (Intel Xeon).", "HSE06+SOC single point with band energies (4 atoms, 196 k-points, bands at 1 k-point): 61 s on 16 vCPUs (AMD EPYC).", "Together these used 21 vCPU-minutes."]}}